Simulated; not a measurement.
{"formula": "NiBrCl", "space_group": "Pmn2_1", "property": "band gap", "method": {"name": "HSE06, without phonons or spin–orbit coupling", "program": "dft", "known_error": "In our tests on 44 magnetic insulators of 3d metals, HSE06 missed the measured gap, mostly an edge of absorption, by 0.7 eV on average, and was usually too wide."}, "notes": ["HSE06's band edges were sought on its k-mesh, at points where the ground state's bands lie at or near their edges, and where its own levels pointed to a narrower gap. So a place that symmetry doesn't fix is usually taken from those bands, and is only rough.", "Excitations within a partly filled d shell can absorb light far below this gap.", "Coordinates of k are in the reciprocal axes of the conventional cell.", "The remaining notes are on the crystal's structure and ground state.", "r²SCAN+U+rVV10 can choose the wrong magnetic order, or give one to a crystal that really has none."], "structure": {"cell": {"a": 3.57, "b": 6.161, "c": 11.938}, "sites": [["Ni", "2a", 0, 0.0647, -0.0004], ["Ni", "2a", 0, 0.4235, 0.5], ["Br", "2a", 0, 0.4035, 0.8783], ["Br", "2a", 0, 0.7631, 0.6216], ["Cl", "2a", 0, 0.0956, 0.3902], ["Cl", "2a", 0, 0.7376, 0.1093]], "relaxed_in": "r²SCAN+U+rVV10 (U = 2.4 eV on Ni)", "starting_structure": "a calculated one from the Open Quantum Materials Database"}, "values": {"band_gap_eV": 3.6, "gap_type": "direct", "valence_top_at": "near k = (0, 0.42, 0.39)", "conduction_bottom_at": "near k = (0, 0.42, 0.39)", "least_direct_gap_eV": 3.6, "sizes_of_the_largest_moments_within_atomic_spheres_μB": {"Ni": 1.66, "Br": 0.15, "Cl": 0.13}}, "ground_state": {"method": "r²SCAN+U+rVV10", "program": "dft", "energy_above_hull_meV_per_atom": 5, "band_gap_eV": 2.66, "magnetic_order": "antiferromagnetic"}, "notes_on_the_results": {"notes": ["The valence bands are as high at the zone-boundary point k = (0, 0.5, 0.5), to within 0.01 eV."]}, "run_times": {"this_property": ["HSE06 single point with band energies (12 atoms, 30 k-points, bands at 10 k-points, spin-polarised): 62 s on 16 vCPUs (Intel Xeon)."]}}